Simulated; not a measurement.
{"formula": "Cs3K2VF9", "space_group": "C2/m", "property": "relaxed structure and formation energy", "method": {"name": "r²SCAN+U (U = 1 eV on V)", "program": "dft", "known_error": "On oxides and halides with a U in our tests, it missed measured formation enthalpies by 0.03 eV per atom and volumes by 1% on average. Its competing phases and elements may have used any of our builds. Put on one zero, their energies agreed within 0.13 meV per atom in nine of ten, but about one magnetic run in fifty ended in another state."}, "notes": ["A learned potential took the relaxation's first steps, and DFT finished it. No distortion of lower symmetry was looked for, except any that an order of spins or orbitals brings, so the crystal may be unstable against one.", "The hull is built from a list of measured and predicted phases of these elements, in the same method. Most of those were relaxed by a learned potential and then loosely by DFT, which in a few left the potential's cell as it was.", "The energies of the metals with a U, and of O₂, F₂ and Cl₂, each have a shift that is fitted to measured formation enthalpies.", "In our tests on fluorides of Cr and Co, the method favoured the metal's higher valence by about 0.2 eV per metal atom, which bears on the energy above the hull.", "A label such as Cs1 counts that element's sites, in the structure's order.", "The formation energy is relative to bcc Cs, bcc K, V's fitted energy and F₂'s fitted energy.", "Our list of phases has no other structure of this formula, so none was compared.", "In our tests on five chlorides and bromides, the gap in r²SCAN with a U was up to 1.5 eV too narrow. We have tested no fluoride, whose gap may be several eV too narrow.", "r²SCAN+U can choose the wrong magnetic order, or give one to a crystal that really has none.", "A U can give moments to a compound with one d electron that really has none, as it does the metal SrVO₃, and VO₂, whose ions really pair.", "With a U, an order of the d orbitals can distort a crystal far more than it really does."], "caution": "Some of these results are doubtful; see the notes after them.", "values": {"formation_energy_eV_per_atom": -3.058, "energy_above_hull_meV_per_atom": 22, "band_gap_eV": 1.5, "gap_is_direct": true, "least_direct_gap_eV": 1.5, "density_g_per_cm3": 3.82, "volume_Å3_per_atom": 20.26, "magnetic_order": "ferromagnetic", "kind_of_order_is_decided_in_this_method": false, "net_moment_μB_per_formula_unit": 1.0, "dimensions_of_bonding": 3, "is_polar": false, "nearest_neighbours_Å": {"V–F": 1.84, "K–F": 2.48, "Cs–F": 2.88}, "neighbours": {"Cs1": "12 F (10 at 3.31 and 2 at 3.32 Å) [CsF₁₂ cuboctahedron]", "Cs2": "12 F (3 at 2.88 to 2.89 and 9 at 3.41 to 3.71 Å) [distorted CsF₁₂ cuboctahedron]", "K": "6 F at 2.48 to 2.68 Å [KF₆ octahedron, angles 84 to 97°]", "V": "6 F (4 at 1.84 and 2 at 1.87 Å) [VF₆ octahedron]", "F1 and F2": "2 K at 2.48 to 2.49 Å (180° apart) and 4 Cs (2 at 2.88 to 2.89 and 2 at 3.31 Å)", "F3 and F4": "1 V at 1.84 to 1.87 Å, 1 K at 2.66 to 2.68 Å and 4 Cs at 3.31 to 3.71 Å"}, "shortest_distances_of_other_pairs_Å": {"Cs–K": 3.75, "Cs–V": 4.0}, "lowest_mixture_of_other_formulas": [{"formula": "Cs3VF7", "space_group": "P4/mbm", "share_of_atoms": 0.733, "formation_energy_eV_per_atom": -3.133, "structure_is_by_analogy": true}, {"formula": "KF", "space_group": "Fm-3m", "share_of_atoms": 0.267, "formation_energy_eV_per_atom": -2.939, "structure_is_from": "the Materials Project"}], "energy_above_that_mixture_meV_per_atom": 22}, "structure": {"cell": {"a": 11.475, "b": 6.628, "c": 7.993, "beta": 90.34}, "sites": [["Cs", "2a", 0, 0, 0], ["Cs", "4i", 0.3326, 0, 0.7299], ["K", "4i", 0.3333, 0, 0.1986], ["V", "2c", 0, 0, 0.5], ["F", "2b", 0, 0.5, 0], ["F", "4e", 0.25, 0.25, 0], ["F", "4i", 0.1342, 0, 0.3685], ["F", "8j", 0.0638, 0.1996, 0.6323]], "relaxed_in": "r²SCAN+U (U = 1 eV on V)", "before_relaxation": {"source": "a calculated one from the Alexandria database", "space_group": "P-3m1", "cell": {"a": 6.757, "c": 8.152}, "sites": [["Cs", "1a", 0, 0, 0], ["Cs", "2d", "1/3", "2/3", 0.2676], ["K", "2d", "1/3", "2/3", 0.8025], ["V", "1b", 0, 0, 0.5], ["F", "3e", 0.5, 0, 0], ["F", "6i", 0.1334, 0.8666, 0.6308]]}}, "notes_on_the_results": {"notes": ["The lowest orders that were compared lie within 1 meV per magnetic atom of each other, so in this method the crystal would order only below about 10 K, if at all, unless other pairs of spins couple more strongly.", "The crystal's structure is within 0.1 Å of space group P-3m1.", "The crystal's relaxation began in space group P-3m1 with 15 atoms in the primitive cell, and didn't keep that symmetry.", "The magnetic order is undecided, since the lowest states are too close to rank with confidence.", "Occupations of the d shells' natural orbitals, out of 1 for each spin, with U = 1 eV on V: V, majority 0.98, 0.30, 0.28, 0.19, 0.18 and minority 0.27, 0.26, 0.16 × 2, 0.12.", "The electrons with a U may settle in several states, and this is the lowest that a search found in this cell. The orbitals with a U have less symmetry than the starting structure, and the atoms were free to follow.", "The band gap is direct, at the zone-boundary point k = (1, 0, −0.5). Both edges of the gap belong to the majority spin. The conduction bands are as low at the zone-boundary point k = (1, 0, 0), to within 0.01 eV. Here k is in the reciprocal axes of the conventional cell."]}, "run_times": {"relaxation_and_ground_state": ["The learned potential PET-OMat, first guess at the structure, which DFT may not use (15 atoms): 11 s on 4 vCPUs (AMD EPYC).", "r²SCAN+U single point, 11 runs (15 atoms): from 10 s to 38 s (both of those: 36 k-points, spin-polarised) on 4 vCPUs (Intel Xeon), summing to 3.6 min.", "r²SCAN+U single point, 5 runs (30 atoms, spin-polarised, light settings): from 10 s to 20 s (both of those: 18 k-points) on 16 vCPUs (Intel Xeon), summing to 78 s.", "r²SCAN+U search for the lowest filling of the orbitals, 3 runs (15 atoms, spin-polarised, light settings): from 18 s to 2.8 min (both of those: 15 k-points) on 4 vCPUs (Intel Xeon), summing to 4.5 min.", "r²SCAN+U relaxation, 5 runs (spin-polarised): from 22 s (15 atoms, 36 k-points, 6 steps) to 68 s (15 atoms, 36 k-points, 5 steps) on 16 vCPUs (Intel Xeon), summing to 3.6 min.", "r²SCAN+U single point with band energies, 2 runs (15 atoms, 144 k-points, spin-polarised): 22 s (bands at 73 k-points) and 25 s (bands at 35 k-points) on 16 vCPUs (Intel Xeon).", "Together these used 2.1 vCPU-hours."]}}